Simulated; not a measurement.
{"formula": "Mn3VSb2(PO4)6", "space_group": "R3", "property": "effective masses", "method": {"name": "r²SCAN+U without spin–orbit coupling or phonons, as the bare bands' conductivity masses, averaged over each edge's carriers at 300 K", "program": "The DFT code and BoltzTraP2 26.3.1"}, "notes": ["A carrier's mass is the harmonic mean over directions.", "The distance to the next band is the least at one k-point, among the states within 0.1 eV of the edge.", "A density-of-states mass is that of one band with both spins which would hold as many carriers.", "The moments are held in their order, which a real crystal may have lost at 300 K. Another order, even of nearly the same energy, can halve or double a heavy mass.", "These masses can depend strongly on the U, and with the same U two codes differed by a quarter in one of our tests. Real carriers in such a crystal may hop as small polarons, which are left out.", "Coordinates of k are in the reciprocal axes of the conventional cell.", "The remaining notes are on the crystal's structure and ground state.", "In our tests on oxides, the gap in r²SCAN with a U missed measured ones by 0.5 eV on average, and was about as often too wide as too narrow.", "r²SCAN+U can choose the wrong magnetic order, or give one to a crystal that really has none."], "caution": "Some of these results are doubtful; see the notes after them.", "structure": {"cell": {"a": 8.428, "c": 22.809}, "sites": [["Mn", "3a", 0, 0, 0], ["Mn", "3a", 0, 0, 0.1719], ["Mn", "3a", 0, 0, 0.4863], ["V", "3a", 0, 0, 0.6947], ["Sb", "3a", 0, 0, 0.3148], ["Sb", "3a", 0, 0, 0.8594], ["P", "9b", 0.0056, 0.7218, 0.5886], ["P", "9b", 0.0234, 0.3589, 0.7551], ["O", "9b", 0.0302, 0.8253, 0.5323], ["O", "9b", -0.0448, 0.1537, 0.7422], ["O", "9b", 0.0286, 0.8249, 0.6445], ["O", "9b", 0.0395, 0.2357, 0.0328], ["O", "9b", 0.0593, 0.8534, 0.2558], ["O", "9b", 0.1548, 0.4127, 0.8067], ["O", "9b", 0.19, 0.4779, 0.102], ["O", "9b", 0.1521, 0.6588, 0.5871]], "relaxed_in": "r²SCAN+U (U = 1.7 eV on Mn and 1 eV on V)", "starting_structure": "a calculated one from the Materials Project"}, "values": {"electron_mass_mₑ": 14, "electron_masses_by_direction_mₑ": {"in the ab plane": 15, "along c": 13}, "electron_density_of_states_mass_mₑ": 11, "effective_density_of_conduction_states_at_300_K_per_cm3": 8.7e+20, "conduction_bottom_at": "zone-boundary point k = (0, 0.5, 1)", "distance_to_the_next_conduction_band_of_its_spin_eV": 0.0, "distance_to_the_conduction_bottom_of_the_other_spin_eV": 0.04, "hole_mass_mₑ": 6.1, "hole_masses_by_direction_mₑ": {"in the ab plane": 4.7, "along c": 14}, "hole_density_of_states_mass_mₑ": 7.5, "effective_density_of_valence_states_at_300_K_per_cm3": 5.2e+20, "valence_top_at": "near k = (0.34, 0.22, 0.11)", "distance_to_the_next_valence_band_of_its_spin_eV": 0.0, "distance_to_the_valence_top_of_the_other_spin_eV": 0.04}, "ground_state": {"method": "r²SCAN+U", "program": "dft", "energy_above_hull_meV_per_atom": 91, "magnetic_order": "ferrimagnetic", "kind_of_order_is_decided_in_this_method": false}, "notes_on_the_results": {"notes": ["The gap of these bands, 0.94 eV, is well under HSE06's, 1.72, but HSE06 can overstate the gaps of such compounds, so either may be the nearer.", "The remaining notes are on the crystal's structure and ground state.", "The crystal's relaxation moved far from the starting structure.", "The magnetic order is undecided, since the lowest states are too close to rank with confidence.", "The gap depends on the order: in r²SCAN+U and on the same k-points, another state, with a net moment of 14.0 μB per formula unit, has a gap that is 0.16 eV narrower."], "on_the_method": {"known_error": "We have no test on magnets or on bands as narrow as its electrons' and holes', whose masses depend strongly on the functional and the U, and whose real carriers often hop as small polarons."}}, "run_times": {"this_property": ["r²SCAN+U single point with band energies, 6 runs (36 atoms, 98 k-points, spin-polarised): from 30 s (bands at 1 k-point) to 7.1 min (bands at 320 k-points) on 16 vCPUs (AMD EPYC), summing to 21 min.", "BoltzTraP2, band interpolation and Boltzmann transport (36 atoms, 9 bands, 321 irreducible k-points): 5 s on 4 vCPUs (AMD EPYC).", "Together these used 5.5 vCPU-hours."]}}